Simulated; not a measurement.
{"formula": "SrLu2O4", "space_group": "Cmcm", "property": "dielectric response", "method": {"name": "r²SCAN perturbation theory, at 0 K", "program": "dft", "known_error": "In our tests against measurements, in r²SCAN, electronic permittivities of main-group and closed-shell compounds were typically 4% too high (65 crystals), and static ones under 20 were 4% off (85, mostly measured at room temperature)."}, "notes": ["The indices and the reflectance, at normal incidence, hold well below the gap and above the vibrations, and the polarisability is by Clausius and Mossotti's relation. A single permittivity is a mean over directions, and the single index and the reflectance follow from the mean electronic permittivity. The principal indices are listed lowest first, and the birefringence is their spread.", "Tensors have x along a and y in the plane of a and b, and a Born tensor is that of the atom at its site's listed position, with a row for each direction of the field. An element's sites are numbered in the structure's order.", "The listed frequencies are harmonic, at Γ and transverse, with each degenerate set given once. Stability away from Γ wasn't calculated.", "The remaining notes are on the crystal's structure and ground state.", "The gap in r²SCAN is typically 20 to 30% too narrow, by our tests."], "caution": "Some of these results are doubtful; see the notes after them.", "values": {"static_permittivity": 17.5, "electronic_permittivity": 3.93, "ionic_permittivity": 13.5, "refractive_index": 1.98, "principal_refractive_indices": [1.935, 1.99, 2.02], "birefringence": 0.085, "reflectance_below_the_gap": 0.108, "electronic_polarisability_Å3_per_formula_unit": 11.6, "static_permittivity_tensor": [[20.5, 0, 0], [0, 16.0, 0], [0, 0, 15.8]], "electronic_permittivity_tensor": [[4.08, 0, 0], [0, 3.96, 0], [0, 0, 3.74]], "born_charges_e": [{"site": "Sr", "mean": 2.52, "tensor": [[2.49, 0, 0], [0, 2.69, 0], [0, 0, 2.38]]}, {"site": "Lu", "mean": 3.68, "tensor": [[3.93, 0, 0], [0, 3.63, 0.34], [0, 0.41, 3.49]]}, {"site": "O1", "mean": -2.5, "tensor": [[-3.02, 0, 0], [0, -2.64, 0.55], [0, 0.46, -1.85]]}, {"site": "O2", "mean": -2.49, "tensor": [[-1.86, 0, 0], [0, -2.35, 0], [0, 0, -3.24]]}, {"site": "O3", "mean": -2.45, "tensor": [[-2.74, 0, 0], [0, -2.47, 0.01], [0, 0.02, -2.13]]}], "infrared_active_frequencies_cm-1": [63, 100, 124, 138, 173, 246, 247, 263, 300, 300, 315, 335, 381, 406, 457, 492, 548, 580], "permittivity_that_each_adds": [0.67, 0.32, 0.08, 0.99, 0.24, 4.96, 0.32, 2.12, 1.57, 0.06, 1.79, 0.03, 0.13, 0.01, 0.17, 0.0, 0.0, 0.05], "other_optical_frequencies_cm-1": [45, 81, 82, 101, 119, 125, 151, 164, 190, 227, 256, 287, 363, 379, 386, 395, 397, 421, 425, 493, 621], "highest_polar_longitudinal_frequency_cm-1": 626}, "structure": {"cell": {"a": 3.295, "b": 10.907, "c": 10.968}, "sites": [["Sr", "4c", 0, 0.113, 0.25], ["Lu", "8f", 0, 0.3667, 0.0721], ["O", "4a", 0, 0, 0], ["O", "4c", 0, 0.4487, 0.25], ["O", "8f", 0, 0.2639, 0.6077]], "relaxed_in": "r²SCAN", "starting_structure": "a calculated one from the Materials Project"}, "ground_state": {"method": "r²SCAN", "program": "dft", "energy_above_hull_meV_per_atom": 33, "magnetic_order": "none"}, "notes_on_the_results": {"notes": ["The k-mesh may be coarse for the vibrations. It wasn't refined further, since a small error in their forces would change the static permittivity by under 4%.", "Of the 13.5 that the ions add to the mean permittivity, 4.96 comes from the vibration at 246 cm⁻¹ (kinetic energy 86% O), 2.12 from that at 263 cm⁻¹ (82% O and 16% Lu) and 1.79 from that at 315 cm⁻¹ (86% O and 14% Lu). The lowest vibration that adds 0.1 or more is at 63 cm⁻¹ (75% Lu and 16% O), and adds 0.67. The polar vibrations' mean frequency, weighted by what each adds and taken over inverse squares, is 179 cm⁻¹.", "The lowest optical vibration's kinetic energy is 93% Lu, and the highest one's 96% O.", "The structure's symmetry forbids piezoelectricity.", "The remaining notes are on the crystal's structure and ground state.", "The crystal lies 33 meV per atom above another structure of this formula, one from the Materials Project in space group Pnma."]}, "run_times": {"this_property": ["r²SCAN DFPT Γ-point phonons, permittivity and Born charges with their ground state (14 atoms, 81 k-points, further k-points of its own for the field's response): 54 s on 16 vCPUs (AMD EPYC)."]}}